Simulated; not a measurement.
{"series": "Wet etching of SiH(SiH₃)₂–OH, with 3 further water molecules", "what_changes": "the etchant", "about": "These values are gathered from the members' own records, and the series may have further members that aren't given here. A pair of members is compared in the methods that have both. The methods disagree on it if two put it in opposite orders, each by more than any stated margin, and it's otherwise too close to tell if one is within that margin. Signs are counted likewise. A percentage is null where the mean size is within the margin. Agreement between methods doesn't show that they're right.", "quantities": [{"quantity": "the free-energy barrier at 25 °C, in kJ/mol, as the largest rise from the separate reactants, their complex or an intermediate", "methods_and_checks": ["Each cluster is a free molecule, whose name gives the bond that breaks after a dash, or as atoms 1 and 2 of its SMILES, and one step's rate isn't a film's etch rate. The functionals' values are def2-TZVPD single points by PySCF 2.15.1, in SMD water unless another continuum is named, on B3LYP-D4's structures, which a learned potential proposed, and with B3LYP-D4's vibrations. Any CCSD(T) is Psi4 1.11's DLPNO, with MP2's correction to the basis limit and ωB97M-V's solvation. The separate reactants are the cluster alone, and the etchant with its waters, each at 1 mol/L but for water, which is pure. Every method's barrier is along the path whose top is the lowest found by ωB97M-V, though it may start from a minimum beside that path, and every method's highest free energy is on that same path, which needn't be the lowest by the other methods. These calculations missed their check against measurements. ωB97M-V's barriers are 13 kJ/mol (17%) off on average for molecules in water, and order 49 of 53 clearly different pairs rightly, but its differences are about as far off as the measured ones are large. Against films' etch rates it's 27 kJ/mol (30%) off for Si, Ge and their compounds, and 44 (54%) too low for metals' oxides. It orders only 24 of 35 clear pairs of films rightly, and wrongly makes nitride faster than silica in dilute HF, and Ge slower than Si in H₂O₂.", {"for": ["OH⁻", "H₃O⁺ (hydrolysis)", "water, helped by H₃PO₄"], "about": "Water's own path also runs in such a bath, so a barrier above water's doesn't mean that this etchant slows the step."}, {"for": ["H₃O⁺ (hydrolysis)"], "about": "H₃O⁺ has to stay beside the bond, and one of its own few waters attacks, so its barrier is probably higher than in a bath. "}], "members": [{"member": "water", "note": "Associative.", "ωB97M-V": 95.8, "PBE0-D3(BJ)": 89.3, "r²SCAN-D4": 82.2, "LC-ωPBE-D3(BJ)": 97.4, "CCSD(T)": 106.8, "ωB97M-V in C-PCM": 100.3}, {"member": "OH⁻", "note": "Associative.", "ωB97M-V": 48.4, "PBE0-D3(BJ)": 55.7, "r²SCAN-D4": 53.0, "LC-ωPBE-D3(BJ)": 51.1, "CCSD(T)": 57.0, "ωB97M-V in C-PCM": 50.2}, {"member": "H₃O⁺ (hydrolysis)", "note": "Associative.", "PBE0-D3(BJ)": 56.0, "r²SCAN-D4": 55.6, "LC-ωPBE-D3(BJ)": 54.6, "CCSD(T)": 62.0, "ωB97M-V in C-PCM": 50.1}, {"member": "HF", "note": "Associative.", "ωB97M-V": 59.3, "PBE0-D3(BJ)": 58.9, "r²SCAN-D4": 52.7, "LC-ωPBE-D3(BJ)": 60.2, "CCSD(T)": 74.7, "ωB97M-V in C-PCM": 67.8}, {"member": "F⁻", "note": "Associative. Its record lists a doubt.", "ωB97M-V": 87.4, "PBE0-D3(BJ)": 90.1, "r²SCAN-D4": 83.4, "LC-ωPBE-D3(BJ)": 94.6, "CCSD(T)": 95.1, "ωB97M-V in C-PCM": 87.5}, {"member": "HF₂⁻", "note": "Associative.", "ωB97M-V": 61.0, "PBE0-D3(BJ)": 62.8, "r²SCAN-D4": 50.7, "LC-ωPBE-D3(BJ)": 69.0, "CCSD(T)": 76.3, "ωB97M-V in C-PCM": 56.5}, {"member": "H₃PO₄", "note": "Direct.", "ωB97M-V": 58.1, "PBE0-D3(BJ)": 56.5, "r²SCAN-D4": 57.2, "LC-ωPBE-D3(BJ)": 54.0, "ωB97M-V in C-PCM": 61.9}, {"member": "water, helped by H₃PO₄", "note": "Associative.", "ωB97M-V": 60.6, "PBE0-D3(BJ)": 63.7, "r²SCAN-D4": 63.6, "LC-ωPBE-D3(BJ)": 57.6, "ωB97M-V in C-PCM": 67.0}]}, {"quantity": "the path's highest free energy above the separate reactants at 25 °C, in kJ/mol", "methods_and_checks": ["Each cluster is a free molecule, whose name gives the bond that breaks after a dash, or as atoms 1 and 2 of its SMILES, and one step's rate isn't a film's etch rate. The functionals' values are def2-TZVPD single points by PySCF 2.15.1, in SMD water unless another continuum is named, on B3LYP-D4's structures, which a learned potential proposed, and with B3LYP-D4's vibrations. Any CCSD(T) is Psi4 1.11's DLPNO, with MP2's correction to the basis limit and ωB97M-V's solvation. The separate reactants are the cluster alone, and the etchant with its waters, each at 1 mol/L but for water, which is pure. Every method's barrier is along the path whose top is the lowest found by ωB97M-V, though it may start from a minimum beside that path, and every method's highest free energy is on that same path, which needn't be the lowest by the other methods. These calculations missed their check against measurements. ωB97M-V's barriers are 13 kJ/mol (17%) off on average for molecules in water, and order 49 of 53 clearly different pairs rightly, but its differences are about as far off as the measured ones are large. Against films' etch rates it's 27 kJ/mol (30%) off for Si, Ge and their compounds, and 44 (54%) too low for metals' oxides. It orders only 24 of 35 clear pairs of films rightly, and wrongly makes nitride faster than silica in dilute HF, and Ge slower than Si in H₂O₂.", {"for": ["OH⁻", "H₃O⁺ (hydrolysis)", "water, helped by H₃PO₄"], "about": "Water's own path also runs in such a bath, so a barrier above water's doesn't mean that this etchant slows the step."}, {"for": ["H₃O⁺ (hydrolysis)"], "about": "H₃O⁺ has to stay beside the bond, and one of its own few waters attacks, so its barrier is probably higher than in a bath. "}], "members": [{"member": "water", "ωB97M-V": 95.8, "PBE0-D3(BJ)": 89.3, "r²SCAN-D4": 82.2, "LC-ωPBE-D3(BJ)": 97.4, "CCSD(T)": 106.8, "ωB97M-V in C-PCM": 100.3}, {"member": "OH⁻", "ωB97M-V": 34.7, "PBE0-D3(BJ)": 40.5, "r²SCAN-D4": 34.4, "LC-ωPBE-D3(BJ)": 41.5, "CCSD(T)": 39.9, "ωB97M-V in C-PCM": 32.3}, {"member": "H₃O⁺ (hydrolysis)", "PBE0-D3(BJ)": 56.0, "r²SCAN-D4": 55.6, "LC-ωPBE-D3(BJ)": 54.6, "CCSD(T)": 62.0, "ωB97M-V in C-PCM": 50.1}, {"member": "HF", "ωB97M-V": 59.3, "PBE0-D3(BJ)": 58.9, "r²SCAN-D4": 52.7, "LC-ωPBE-D3(BJ)": 60.2, "CCSD(T)": 74.7, "ωB97M-V in C-PCM": 67.8}, {"member": "F⁻", "ωB97M-V": 87.4, "PBE0-D3(BJ)": 90.1, "r²SCAN-D4": 83.4, "LC-ωPBE-D3(BJ)": 94.6, "CCSD(T)": 95.1, "ωB97M-V in C-PCM": 87.5}, {"member": "HF₂⁻", "ωB97M-V": 61.0, "PBE0-D3(BJ)": 62.8, "r²SCAN-D4": 50.7, "LC-ωPBE-D3(BJ)": 69.0, "CCSD(T)": 76.3, "ωB97M-V in C-PCM": 56.5}, {"member": "H₃PO₄", "ωB97M-V": 58.1, "PBE0-D3(BJ)": 56.5, "r²SCAN-D4": 57.2, "LC-ωPBE-D3(BJ)": 54.0, "ωB97M-V in C-PCM": 61.9}, {"member": "water, helped by H₃PO₄", "ωB97M-V": 60.6, "PBE0-D3(BJ)": 63.7, "r²SCAN-D4": 63.6, "LC-ωPBE-D3(BJ)": 57.6, "ωB97M-V in C-PCM": 67.0}]}, {"quantity": "the free energy of the whole reaction with the neutral reagent, between separate molecules with no explicit water at 25 °C, in kJ/mol", "methods_and_checks": ["Each cluster is a free molecule, whose name gives the bond that breaks after a dash, or as atoms 1 and 2 of its SMILES, and one step's rate isn't a film's etch rate. The functionals' values are def2-TZVPD single points by PySCF 2.15.1, in SMD water unless another continuum is named, on B3LYP-D4's structures, which a learned potential proposed, and with B3LYP-D4's vibrations. Any CCSD(T) is Psi4 1.11's DLPNO, with MP2's correction to the basis limit and ωB97M-V's solvation. The separate reactants are the cluster alone, and the etchant with its waters, each at 1 mol/L but for water, which is pure.", "Against eight measured equilibria, ωB97M-V's net reactions are 28 kJ/mol (109%) too favourable for the four in which HF replaces a borate's OH, and 6 (47%) off on average for the rest.", {"for": ["HF"], "about": "Against the NBS tables (Wagman et al., J. Phys. Chem. Ref. Data 11, Suppl. 2, 1982), ωB97M-V in SMD hydrates a lone HF 14 kJ/mol (43%) too weakly, and a water 4 kJ/mol (16%) too strongly, which by itself makes the side with HF too high."}], "members": [{"member": "HF", "ωB97M-V": -32.0, "PBE0-D3(BJ)": -29.0, "r²SCAN-D4": -32.1, "LC-ωPBE-D3(BJ)": -30.5, "CCSD(T)": -31.5, "ωB97M-V in C-PCM": -29.2}, {"member": "H₃PO₄", "ωB97M-V": 2.0, "PBE0-D3(BJ)": 2.5, "r²SCAN-D4": 5.8, "LC-ωPBE-D3(BJ)": -1.8, "CCSD(T)": 0.4, "ωB97M-V in C-PCM": 4.3}], "agreement": {"margin": 4.0, "all methods": {"on_each_member's_sign": {"agree": 1, "disagree": 0, "too_close_to_tell": 1}, "on_each_pair's_order": {"agree": 1, "disagree": 0}}, "PBE0-D3(BJ) against ωB97M-V": {"on_each_member's_sign": {"agree": 1, "disagree": 0, "too_close_to_tell": 1}, "on_each_pair's_order": {"agree": 1, "disagree": 0}, "mean_difference": 1.75, "mean_absolute_difference_as_percent_of_the_mean_size": 10.3, "mean_absolute_difference_in_changes_between_members_as_percent_of_their_mean_size": 7.4}, "r²SCAN-D4 against ωB97M-V": {"on_each_member's_sign": {"agree": 1, "disagree": 0, "too_close_to_tell": 1}, "on_each_pair's_order": {"agree": 1, "disagree": 0}, "mean_difference": 1.85, "mean_absolute_difference_as_percent_of_the_mean_size": 11.5, "mean_absolute_difference_in_changes_between_members_as_percent_of_their_mean_size": 11.5}, "LC-ωPBE-D3(BJ) against ωB97M-V": {"on_each_member's_sign": {"agree": 1, "disagree": 0, "too_close_to_tell": 1}, "on_each_pair's_order": {"agree": 1, "disagree": 0}, "mean_difference": -1.15, "mean_absolute_difference_as_percent_of_the_mean_size": 15.6, "mean_absolute_difference_in_changes_between_members_as_percent_of_their_mean_size": 15.6}, "CCSD(T) against ωB97M-V": {"on_each_member's_sign": {"agree": 1, "disagree": 0, "too_close_to_tell": 1}, "on_each_pair's_order": {"agree": 1, "disagree": 0}, "mean_difference": -0.55, "mean_absolute_difference_as_percent_of_the_mean_size": 6.2, "mean_absolute_difference_in_changes_between_members_as_percent_of_their_mean_size": 6.2}, "ωB97M-V in C-PCM against ωB97M-V": {"on_each_member's_sign": {"agree": 1, "disagree": 0, "too_close_to_tell": 1}, "on_each_pair's_order": {"agree": 1, "disagree": 0}, "mean_difference": 2.55, "mean_absolute_difference_as_percent_of_the_mean_size": 15.0, "mean_absolute_difference_in_changes_between_members_as_percent_of_their_mean_size": 1.5}}}]}